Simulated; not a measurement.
{"formula": "Ca3Ge3V2O12", "space_group": "P-1", "property": "electric field gradients and quadrupole couplings", "method": {"name": "r²SCAN+U (U = 1 eV on V)", "program": "dft", "known_error": "In our tests on 74 crystals, none a known magnet or with a U, 83 quadrupole couplings lay typically 10% from the measured ones, but small ones can be far off, and in four salts with nearly degenerate d orbitals Fe's Mössbauer splittings were mostly 1.6 to 3 times too large."}, "notes": ["The gradients are for atoms at rest. Vzz is the tensor's principal value of largest size. A coupling is the size of eQVzz/h, for the isotope's tabulated quadrupole moment Q (Stone, IAEA, INDC(NDS)-0833, 2021). A site's number counts its element's sites in the structure's order.", "The gradients are those of the magnetic state, whose order, uneven filling of the orbitals or slight distortion can give a site a gradient or an asymmetry that the structure's symmetry forbids. Where it makes a site's atoms differ, the largest is given. An NQR line leaves out the hyperfine field of that order, which would split it.", "The remaining notes are on the crystal's structure and ground state.", "In our tests on oxides, the gap in r²SCAN with a U missed measured ones by 0.5 eV on average, and was about as often too wide as too narrow.", "r²SCAN+U can choose the wrong magnetic order, or give one to a crystal that really has none.", "With a U, an order of the d orbitals can distort a crystal far more than it really does."], "caution": "Some of these results are doubtful; see the notes after them.", "values": {"sites": {"Ca1": {"Vzz_1e21_V_per_m2": -2.31, "asymmetry": 0.03, "isotope": "43Ca", "quadrupole_coupling_size_MHz": 2.28, "highest_NQR_line_MHz": 0.488}, "Ca2": {"Vzz_1e21_V_per_m2": -2.45, "asymmetry": 0.19, "isotope": "43Ca", "quadrupole_coupling_size_MHz": 2.42, "highest_NQR_line_MHz": 0.516}, "Ca3": {"Vzz_1e21_V_per_m2": -2.43, "asymmetry": 0.16, "isotope": "43Ca", "quadrupole_coupling_size_MHz": 2.39, "highest_NQR_line_MHz": 0.512}, "Ca4": {"Vzz_1e21_V_per_m2": -2.23, "asymmetry": 0.18, "isotope": "43Ca", "quadrupole_coupling_size_MHz": 2.2, "highest_NQR_line_MHz": 0.469}, "Ca5": {"Vzz_1e21_V_per_m2": -2.49, "asymmetry": 0.09, "isotope": "43Ca", "quadrupole_coupling_size_MHz": 2.46, "highest_NQR_line_MHz": 0.526}, "Ca6": {"Vzz_1e21_V_per_m2": -2.5, "asymmetry": 0.16, "isotope": "43Ca", "quadrupole_coupling_size_MHz": 2.46, "highest_NQR_line_MHz": 0.526}, "Ge1": {"Vzz_1e21_V_per_m2": -3.71, "asymmetry": 0.07, "isotope": "73Ge", "quadrupole_coupling_size_MHz": 17.6, "highest_NQR_line_MHz": 2.93}, "Ge2": {"Vzz_1e21_V_per_m2": -4.03, "asymmetry": 0.07, "isotope": "73Ge", "quadrupole_coupling_size_MHz": 19.1, "highest_NQR_line_MHz": 3.18}, "Ge3": {"Vzz_1e21_V_per_m2": -3.9, "asymmetry": 0.25, "isotope": "73Ge", "quadrupole_coupling_size_MHz": 18.5, "highest_NQR_line_MHz": 3.07}, "Ge4": {"Vzz_1e21_V_per_m2": -3.91, "asymmetry": 0.41, "isotope": "73Ge", "quadrupole_coupling_size_MHz": 18.5, "highest_NQR_line_MHz": 3.05}, "Ge5": {"Vzz_1e21_V_per_m2": -3.89, "asymmetry": 0.44, "isotope": "73Ge", "quadrupole_coupling_size_MHz": 18.4, "highest_NQR_line_MHz": 3.03}, "Ge6": {"Vzz_1e21_V_per_m2": -3.85, "asymmetry": 0.17, "isotope": "73Ge", "quadrupole_coupling_size_MHz": 18.3, "highest_NQR_line_MHz": 3.04}, "V1": {"Vzz_1e21_V_per_m2": 7.55, "asymmetry": 0.85, "Vzz_axis": "at 49° to its shortest bond (to O)", "isotope": "51V", "quadrupole_coupling_size_MHz": 9.49, "highest_NQR_line_MHz": 1.88}, "V2": {"Vzz_1e21_V_per_m2": 7.26, "asymmetry": 0.97, "isotope": "51V", "quadrupole_coupling_size_MHz": 9.13, "highest_NQR_line_MHz": 1.76}, "V3": {"Vzz_1e21_V_per_m2": 7.38, "asymmetry": 0.87, "Vzz_axis": "at 48° to its shortest bond (to O)", "isotope": "51V", "quadrupole_coupling_size_MHz": 9.28, "highest_NQR_line_MHz": 1.83}, "V4": {"Vzz_1e21_V_per_m2": 7.54, "asymmetry": 0.79, "Vzz_axis": "at 49° to its shortest bond (to O)", "isotope": "51V", "quadrupole_coupling_size_MHz": 9.48, "highest_NQR_line_MHz": 1.9}, "V5": {"Vzz_1e21_V_per_m2": 7.48, "asymmetry": 0.88, "Vzz_axis": "at 49° to its shortest bond (to O)", "isotope": "51V", "quadrupole_coupling_size_MHz": 9.4, "highest_NQR_line_MHz": 1.85}, "V6": {"Vzz_1e21_V_per_m2": 7.59, "asymmetry": 0.8, "Vzz_axis": "at 49° to its shortest bond (to O)", "isotope": "51V", "quadrupole_coupling_size_MHz": 9.54, "highest_NQR_line_MHz": 1.9}, "V7": {"Vzz_1e21_V_per_m2": 7.6, "asymmetry": 0.82, "Vzz_axis": "at 48° to its shortest bond (to O)", "isotope": "51V", "quadrupole_coupling_size_MHz": 9.56, "highest_NQR_line_MHz": 1.9}, "V8": {"Vzz_1e21_V_per_m2": 7.57, "asymmetry": 0.84, "Vzz_axis": "at 51° to its shortest bond (to O)", "isotope": "51V", "quadrupole_coupling_size_MHz": 9.52, "highest_NQR_line_MHz": 1.89}, "O1": {"Vzz_1e21_V_per_m2": 9.43, "asymmetry": 0.3, "isotope": "17O", "quadrupole_coupling_size_MHz": 5.84, "highest_NQR_line_MHz": 1.72}, "O2": {"Vzz_1e21_V_per_m2": 9.76, "asymmetry": 0.34, "isotope": "17O", "quadrupole_coupling_size_MHz": 6.04, "highest_NQR_line_MHz": 1.77}, "O3": {"Vzz_1e21_V_per_m2": 9.42, "asymmetry": 0.18, "isotope": "17O", "quadrupole_coupling_size_MHz": 5.83, "highest_NQR_line_MHz": 1.74}, "O4": {"Vzz_1e21_V_per_m2": 9.11, "asymmetry": 0.16, "isotope": "17O", "quadrupole_coupling_size_MHz": 5.64, "highest_NQR_line_MHz": 1.68}, "O5": {"Vzz_1e21_V_per_m2": 9.58, "asymmetry": 0.37, "isotope": "17O", "quadrupole_coupling_size_MHz": 5.93, "highest_NQR_line_MHz": 1.74}, "O6": {"Vzz_1e21_V_per_m2": 9.71, "asymmetry": 0.35, "isotope": "17O", "quadrupole_coupling_size_MHz": 6.01, "highest_NQR_line_MHz": 1.76}, "O7": {"Vzz_1e21_V_per_m2": 9.25, "asymmetry": 0.18, "isotope": "17O", "quadrupole_coupling_size_MHz": 5.72, "highest_NQR_line_MHz": 1.71}, "O8": {"Vzz_1e21_V_per_m2": 9.65, "asymmetry": 0.36, "isotope": "17O", "quadrupole_coupling_size_MHz": 5.97, "highest_NQR_line_MHz": 1.75}, "O9": {"Vzz_1e21_V_per_m2": 9.28, "asymmetry": 0.29, "isotope": "17O", "quadrupole_coupling_size_MHz": 5.75, "highest_NQR_line_MHz": 1.7}, "O10": {"Vzz_1e21_V_per_m2": 9.45, "asymmetry": 0.31, "isotope": "17O", "quadrupole_coupling_size_MHz": 5.85, "highest_NQR_line_MHz": 1.72}, "O11": {"Vzz_1e21_V_per_m2": 9.26, "asymmetry": 0.17, "isotope": "17O", "quadrupole_coupling_size_MHz": 5.73, "highest_NQR_line_MHz": 1.71}, "O12": {"Vzz_1e21_V_per_m2": 9.35, "asymmetry": 0.29, "isotope": "17O", "quadrupole_coupling_size_MHz": 5.79, "highest_NQR_line_MHz": 1.71}, "O13": {"Vzz_1e21_V_per_m2": 9.35, "asymmetry": 0.31, "isotope": "17O", "quadrupole_coupling_size_MHz": 5.79, "highest_NQR_line_MHz": 1.71}, "O14": {"Vzz_1e21_V_per_m2": 9.43, "asymmetry": 0.29, "isotope": "17O", "quadrupole_coupling_size_MHz": 5.84, "highest_NQR_line_MHz": 1.72}, "O15": {"Vzz_1e21_V_per_m2": 9.31, "asymmetry": 0.19, "isotope": "17O", "quadrupole_coupling_size_MHz": 5.76, "highest_NQR_line_MHz": 1.72}, "O16": {"Vzz_1e21_V_per_m2": 9.25, "asymmetry": 0.31, "isotope": "17O", "quadrupole_coupling_size_MHz": 5.73, "highest_NQR_line_MHz": 1.69}, "O17": {"Vzz_1e21_V_per_m2": 9.19, "asymmetry": 0.18, "isotope": "17O", "quadrupole_coupling_size_MHz": 5.69, "highest_NQR_line_MHz": 1.69}, "O18": {"Vzz_1e21_V_per_m2": 9.28, "asymmetry": 0.17, "isotope": "17O", "quadrupole_coupling_size_MHz": 5.74, "highest_NQR_line_MHz": 1.71}, "O19": {"Vzz_1e21_V_per_m2": 9.18, "asymmetry": 0.3, "isotope": "17O", "quadrupole_coupling_size_MHz": 5.68, "highest_NQR_line_MHz": 1.68}, "O20": {"Vzz_1e21_V_per_m2": 9.68, "asymmetry": 0.36, "isotope": "17O", "quadrupole_coupling_size_MHz": 5.99, "highest_NQR_line_MHz": 1.75}, "O21": {"Vzz_1e21_V_per_m2": 9.7, "asymmetry": 0.36, "isotope": "17O", "quadrupole_coupling_size_MHz": 6.01, "highest_NQR_line_MHz": 1.76}, "O22": {"Vzz_1e21_V_per_m2": 9.21, "asymmetry": 0.2, "isotope": "17O", "quadrupole_coupling_size_MHz": 5.7, "highest_NQR_line_MHz": 1.7}, "O23": {"Vzz_1e21_V_per_m2": 9.66, "asymmetry": 0.37, "isotope": "17O", "quadrupole_coupling_size_MHz": 5.98, "highest_NQR_line_MHz": 1.75}, "O24": {"Vzz_1e21_V_per_m2": 9.74, "asymmetry": 0.35, "isotope": "17O", "quadrupole_coupling_size_MHz": 6.03, "highest_NQR_line_MHz": 1.77}}}, "structure": {"cell": {"a": 10.672, "b": 10.686, "c": 10.694, "alpha": 109.36, "beta": 109.54, "gamma": 109.45}, "sites": [["Ca", "2i", 0.1238, 0.2473, 0.3736], ["Ca", "2i", 0.1237, 0.375, 0.7495], ["Ca", "2i", 0.2503, 0.8739, 0.6253], ["Ca", "2i", 0.2514, 0.3759, 0.1256], ["Ca", "2i", 0.3754, 0.75, 0.1255], ["Ca", "2i", 0.3762, 0.126, 0.2513], ["Ge", "2i", 0.1247, 0.7498, 0.8753], ["Ge", "2i", 0.125, 0.8757, 0.251], ["Ge", "2i", 0.2503, 0.1247, 0.8753], ["Ge", "2i", 0.2498, 0.6252, 0.3752], ["Ge", "2i", 0.3751, 0.6248, 0.7496], ["Ge", "2i", 0.3757, 0.2502, 0.625], ["V", "1a", 0, 0, 0], ["V", "1b", 0, 0, 0.5], ["V", "1c", 0, 0.5, 0], ["V", "1d", 0.5, 0, 0], ["V", "1e", 0.5, 0.5, 0], ["V", "1f", 0.5, 0, 0.5], ["V", "1g", 0, 0.5, 0.5], ["V", "1h", 0.5, 0.5, 0.5], ["O", "2i", 0.0166, 0.2019, 0.1178], ["O", "2i", 0.0176, 0.3117, 0.8977], ["O", "2i", 0.0835, 0.701, 0.6858], ["O", "2i", 0.0847, 0.8834, 0.4003], ["O", "2i", 0.1002, 0.6191, 0.413], ["O", "2i", 0.1022, 0.9819, 0.688], ["O", "2i", 0.1183, 0.6016, 0.9168], ["O", "2i", 0.1206, 0.019, 0.2063], ["O", "2i", 0.1855, 0.4828, 0.6009], ["O", "2i", 0.1861, 0.2026, 0.5846], ["O", "2i", 0.2021, 0.1177, 0.0167], ["O", "2i", 0.202, 0.5839, 0.1855], ["O", "2i", 0.2966, 0.4826, 0.3816], ["O", "2i", 0.2985, 0.3141, 0.9159], ["O", "2i", 0.314, 0.8989, 0.0166], ["O", "2i", 0.3144, 0.9145, 0.2979], ["O", "2i", 0.3813, 0.5837, 0.8984], ["O", "2i", 0.3822, 0.2985, 0.4835], ["O", "2i", 0.4004, 0.0854, 0.8833], ["O", "2i", 0.3997, 0.8121, 0.5178], ["O", "2i", 0.4128, 0.8122, 0.795], ["O", "2i", 0.4146, 0.1001, 0.6168], ["O", "2i", 0.4816, 0.3811, 0.2944], ["O", "2i", 0.4818, 0.6022, 0.1873]], "relaxed_in": "r²SCAN+U (U = 1 eV on V)", "starting_structure": "a calculated one from the Materials Project"}, "ground_state": {"method": "r²SCAN+U", "program": "dft", "energy_above_hull_meV_per_atom": 0, "magnetic_order": "ferrimagnetic"}, "notes_on_the_results": {"notes": ["By Löwdin's projections, V6's d orbitals hold 3.21 electrons, and dxy + dx²−y² − (dxz + dyz)/2 − dz² is +0.53, with z along the axis of Vzz; V7's d orbitals hold 3.20 electrons, and dxy + dx²−y² − (dxz + dyz)/2 − dz² is +0.52, with z along the axis of Vzz; V8's d orbitals hold 3.20 electrons, and dxy + dx²−y² − (dxz + dyz)/2 − dz² is +0.52, with z along the axis of Vzz. These counts move charge from anions to cations, so they compare only between sites with like neighbours, and to about 0.03 electron. A positive imbalance makes Vzz more positive, but uneven p orbitals, which aren't counted, often outweigh it.", "Where the asymmetry is near 1, Vzz's sign and axis say little.", "The remaining notes are on the crystal's structure and ground state.", "The crystal's structure is within 0.1 Å of space group Ia-3d.", "The crystal's relaxation began in space group Ia-3d with 80 atoms in the primitive cell, and didn't keep that symmetry.", "Its opposed V moments are equal, as in an antiferromagnet, and it counts as ferrimagnetic only because no symmetry relates their sites.", "The electrons with a U may settle in several states, and this is the lowest that a search found in this cell."]}, "run_times": {"this_property": ["r²SCAN+U single point with electric field gradients (80 atoms, 4×4×4 k-mesh, spin-polarised): 6.0 min on 32 vCPUs (Intel Xeon).", "r²SCAN+U single point (80 atoms, 4×4×4 k-mesh, spin-polarised): 7.0 min on 32 vCPUs (Intel Xeon).", "Together these used 7.0 vCPU-hours."]}}